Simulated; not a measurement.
{"formula": "InSnTe", "space_group": "R-3m", "property": "Seebeck coefficient against doping and temperature", "of": {"carriers": "holes"}, "method": {"name": "Boltzmann equation at a constant relaxation time, on r²SCAN's bands with spin–orbit coupling and without rVV10", "program": "The DFT code and BoltzTraP2 26.3.1", "known_error": "In our tests on six undoped semimetals at 300 K, it had the wrong sign in four, and missed the measured coefficients by 9 to 177 μV/K. In later tests with the DFT code on ScAs and WSi₂, whose bands overlap by over 1 eV, it had the right signs, and missed their small coefficients by up to 7 μV/K. In our tests on 18 doped crystals with gaps under 1 eV in r²SCAN, it missed 76 measured coefficients by 24 μV/K in the median, and nine in ten by under 100."}, "notes": ["BoltzTraP2 interpolated the bands from 166 k-points that symmetry leaves distinct, and misses further points near the edges by about 2 meV.", "The undoped values hang on the gap, and the coefficient above all on the assumption that electrons and holes have the same relaxation time.", "Each mass is that of one parabolic band with as many holes and the same conductivity or Seebeck coefficient. Those are of the holes alone, and count the undoped crystal's own among them.", "The values without an axis are for grains of all orientations side by side.", "While one sign of carrier conducts, the coefficient depends on how the relaxation time changes with energy, and not on its length. The second set of values has scattering in proportion to the density of states, which in doped crystals missed measurements by more, nearly always falling short, and sometimes had the wrong sign.", "The highest power factor is sought among the dopings of 10¹⁷ to 10²¹ per cm³ that give the coefficient the carriers' own sign, and leave the Fermi level within 0.5 eV of the gap.", "Doping only moves the Fermi level in the static crystal's bands, which is crude at 10²¹ per cm³. Phonon drag and polarons are left out, and whether the crystal can be so doped or so heated isn't calculated."], "caution": "Some of these results are doubtful; see the notes after them.", "values": {"net_doping_per_cm3": [1e+18, 1e+19, 1e+20, 1e+21], "seebeck_coefficient_microvolt_per_K": {"300 K": [145, 160, 57, null], "600 K": [-11, 178, 108, null], "900 K": [-60, 51, 144, null]}, "seebeck_coefficient_with_scattering_by_density_of_states_microvolt_per_K": {"300 K": [-104, -33, 22, null], "600 K": [-60, -95, 4, null], "900 K": [-50, -68, -47, null]}, "seebeck_coefficient_by_axis_microvolt_per_K": {"a": {"300 K": [163, 235, 63, null], "600 K": [10, 227, 120, null], "900 K": [-52, 80, 159, null]}, "c": {"300 K": [138, 116, 46, null], "600 K": [-27, 132, 89, null], "900 K": [-67, 18, 118, null]}}, "conductivity_over_relaxation_time_1e18_per_ohm_m_s": {"300 K": [0.29, 1.4, 8.5, null], "600 K": [0.88, 1.3, 7.6, null], "900 K": [2.0, 2.0, 6.9, null]}, "conductivity_over_relaxation_time_by_axis_1e18_per_ohm_m_s": {"a": {"300 K": [0.13, 0.79, 8.1, null], "600 K": [0.56, 0.94, 7.2, null], "900 K": [1.5, 1.6, 6.5, null]}, "c": {"300 K": [0.62, 2.7, 9.3, null], "600 K": [1.5, 2.0, 8.5, null], "900 K": [2.9, 2.8, 7.6, null]}}, "undoped_seebeck_coefficient_microvolt_per_K": {"300 K": -45, "600 K": -48, "900 K": -72}, "undoped_seebeck_coefficient_with_scattering_by_density_of_states_microvolt_per_K": {"300 K": -74, "600 K": -51, "900 K": -47}, "undoped_seebeck_coefficient_by_axis_microvolt_per_K": {"a": {"300 K": -62, "600 K": -39, "900 K": -68}, "c": {"300 K": -36, "600 K": -55, "900 K": -76}}, "undoped_conductivity_over_relaxation_time_1e18_per_ohm_m_s": {"300 K": 0.27, "600 K": 0.93, "900 K": 2.0}, "undoped_conductivity_over_relaxation_time_by_axis_1e18_per_ohm_m_s": {"a": {"300 K": 0.14, "600 K": 0.59, "900 K": 1.5}, "c": {"300 K": 0.53, "600 K": 1.6, "900 K": 3.0}}, "undoped_carriers_of_each_sign_per_cm3": {"300 K": 2.9e+17, "600 K": 2e+18, "900 K": 7.4e+18}, "fermi_level_below_the_valence_band_top_eV": {"300 K": [-0.02, 0.05, 0.18, null], "600 K": [-0.08, 0.0, 0.16, null], "900 K": [-0.11, -0.06, 0.13, null]}, "conductivity_mass_in_electron_masses": {"300 K": [0.15, 0.2, 0.33, null], "600 K": [0.25, 0.27, 0.37, null], "900 K": [0.34, 0.34, 0.42, null]}, "seebeck_mass_in_electron_masses": {"300 K": [0.23, 0.32, 0.42, null], "600 K": [0.36, 0.38, 0.43, null], "900 K": [0.42, 0.42, 0.45, null]}, "highest_power_factor_over_relaxation_time_1e10_W_per_m_K2_s": {"300 K": 4.4, "600 K": 9.6, "900 K": 15}, "doping_at_that_power_factor_per_cm3": {"300 K": 3e+19, "600 K": 6e+19, "900 K": 1e+20}, "seebeck_coefficient_at_that_power_factor_microvolt_per_K": {"300 K": 113, "600 K": 139, "900 K": 129}}, "structure": {"cell": {"a": 4.45, "c": 37.613}, "sites": [["In", "6c", 0, 0, 0.2454], ["Sn", "6c", 0, 0, 0.3197], ["Te", "6c", 0, 0, 0.1224]], "relaxed_in": "r²SCAN+rVV10", "starting_structure": "a calculated one, made by putting other elements into a structure from the Materials Project or the Crystallography Open Database and relaxing it with the learned potential PET-OMat"}, "ground_state": {"method": "r²SCAN+rVV10", "program": "dft", "energy_above_hull_meV_per_atom": 16, "magnetic_order": "none"}, "notes_on_the_results": {"notes": ["The undoped crystal's own electrons and holes change the coefficient by 10 μV/K or more up to 10¹⁸ per cm³ at 300 K, up to 10¹⁹ at 600 K and up to 10¹⁹ at 900 K, and the second set's often at heavier doping and lower temperature too. Those values, of which some even have their sign reversed, hang on the gap, and on giving electrons and holes the same relaxation time. r²SCAN usually makes a gap too narrow. HSE06 gives these bands a gap of 0.20 eV.", "The bands have a gap of 0.03 eV, against a gap of 0.11 eV without spin–orbit coupling. A narrow gap or an overlap can change much with the method, and these results with it.", "Within 0.3 eV of their top, the valence bands have maxima at the zone-boundary point k = (0, 0, 1.5) (one valley), at the zone-boundary point k = (0, 0, 1.5) (one valley, 0.09 eV lower) and at Γ (one valley, 0.09 eV lower). Here k is in the reciprocal axes of the conventional cell. Valleys with a barrier of under 15 meV between them count as one.", "A null Seebeck coefficient at one doping is where the Fermi level would lie over 0.5 eV beyond the gap, which wasn't calculated.", "The remaining notes are on the crystal's structure and ground state.", "In r²SCAN+rVV10, a gap as narrow as this crystal's is often half the real one, or less."]}, "run_times": {"this_property": ["r²SCAN single point, 2 runs (6 atoms): 6 s (50 k-points) and 8 s (196 k-points) on 4 vCPUs (AMD EPYC).", "r²SCAN single point with band energies, 3 runs (6 atoms, 98 k-points): from 6 s (bands at 14 k-points) to 9 s (bands at 88 k-points) on 4 vCPUs (AMD EPYC), summing to 21 s.", "r²SCAN+SOC single point with band energies, 4 runs (6 atoms, 100 k-points): from 11 s (bands at 33 k-points) to 26 s (bands at 104 k-points) on 16 vCPUs (Intel Xeon), summing to 76 s.", "BoltzTraP2, band interpolation and Boltzmann transport (6 atoms, 5 bands, 166 irreducible k-points): 6 s on 4 vCPUs (Intel Xeon).", "BoltzTraP2, band interpolation and search for valleys (6 atoms, 5 bands, 166 irreducible k-points): 7 s on 4 vCPUs (Intel Xeon).", "Together these used 23 vCPU-minutes."]}}